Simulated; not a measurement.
{"formula": "Y2AgGa2", "space_group": "P4/mbm", "property": "relaxed structure and formation energy", "method": {"name": "r²SCAN", "program": "dft", "known_error": "On alloys and other crystals with few anions or none in our tests, it missed measured formation enthalpies by 0.05 eV per atom and volumes by 1.5% on average. Its competing phases and elements may have used any of our builds. Put on one zero, their energies agreed within 0.13 meV per atom in nine of ten, but about one magnetic run in fifty ended in another state."}, "notes": ["A learned potential took the relaxation's first steps, and DFT finished it. No distortion of lower symmetry was looked for, except any that an order of spins or orbitals brings, so the crystal may be unstable against one.", "The hull is built from a list of measured and predicted phases of these elements, in the same method. Most of those were relaxed by a learned potential and then loosely by DFT, which in a few left the potential's cell as it was.", "In our tests the cohesive energies of 22 transition metals missed by 0.4 eV per atom on average, and a compound carries its elements' errors in proportion.", "The states at the Fermi level are averaged over about 0.1 eV.", "The formation energy is relative to hcp Y (ferromagnetic in r²SCAN, unlike the real metal; the moments lower that metal by about 40 meV per Y atom), fcc Ag and α-Ga."], "values": {"formation_energy_eV_per_atom": -0.605, "energy_above_hull_meV_per_atom": 44, "cohesive_energy_eV_per_atom": 3.96, "band_gap_eV": 0.0, "states_at_fermi_level_per_eV_per_atom": 0.66, "unenhanced_sommerfeld_coefficient_mJ_per_K2_per_mol_of_atoms": 1.56, "density_g_per_cm3": 6.43, "volume_Å3_per_atom": 21.96, "magnetic_order": "none", "dimensions_of_bonding": 3, "is_polar": false, "nearest_neighbours_Å": {"Ga–Ga": 2.62, "Ag–Ga": 2.76, "Y–Ga": 2.96}, "neighbours": {"Y": "6 Ga (2 at 2.96 and 4 at 3.08 Å), 5 Y (1 at 3.40 and 4 at 3.70 Å) and 4 Ag at 3.42 Å", "Ag": "4 Ga at 2.76 Å and 8 Y at 3.42 Å [cuboctahedron]", "Ga": "1 Ga at 2.62 Å, 2 Ag at 2.76 Å and 6 Y (2 at 2.96 and 4 at 3.08 Å)"}, "lowest_mixture_of_other_formulas": [{"formula": "YAgGa", "space_group": "Imm2", "share_of_atoms": 0.6, "formation_energy_eV_per_atom": -0.573, "structure_is_by_analogy": true}, {"formula": "YGa", "space_group": "Cmcm", "share_of_atoms": 0.4, "formation_energy_eV_per_atom": -0.764, "structure_is_from": "the Materials Project"}], "energy_above_that_mixture_meV_per_atom": 44}, "structure": {"cell": {"a": 7.051, "c": 4.417}, "sites": [["Y", "4g", 0.1705, 0.6705, 0], ["Ag", "2b", 0, 0, 0.5], ["Ga", "4h", 0.3688, 0.8688, 0.5]], "relaxed_in": "r²SCAN", "before_relaxation": {"source": "a calculated one from the Alexandria database", "space_group": "P4/mbm", "cell": {"a": 7.132, "c": 4.388}, "sites": [["Y", "4g", 0.1705, 0.6705, 0], ["Ag", "2b", 0, 0, 0.5], ["Ga", "4h", 0.3689, 0.8689, 0.5]]}}, "notes_on_the_results": {"notes": ["Another structure of this formula, one from Alexandria in space group C2/m, lies 20 meV per atom below the crystal. That structure has a formation energy of −0.625 eV per atom and 22.2 Å³ per atom, and is listed with 10 atoms in its primitive cell. On its own mesh of k-points, that structure's gap is zero in r²SCAN.", "No lower state came from starting with parallel or opposed spins. The first, coarse run had moments, which died in the relaxation."]}, "run_times": {"relaxation_and_ground_state": ["The learned potential PET-MAD, first guess at the structure, which DFT may not use (10 atoms): 15 s on 4 vCPUs (AMD EPYC).", "r²SCAN single point, 10 runs: from 8 s (10 atoms, 48 k-points, spin-polarised) to 29 s (20 atoms, 72 k-points, spin-polarised, light settings) on 4 vCPUs (AMD EPYC), summing to 2.7 min.", "r²SCAN single point (20 atoms, 72 k-points, spin-polarised, light settings): 14 s on 16 vCPUs (AMD EPYC).", "r²SCAN relaxation, 2 runs (10 atoms, 180 k-points, spin-polarised, 5 steps): 13 to 18 s each on 16 vCPUs.", "r²SCAN single point with band energies (10 atoms, 192 k-points, bands at 128 k-points): 9 s on 16 vCPUs (AMD EPYC).", "Together these used 26 vCPU-minutes."]}}